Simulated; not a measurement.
{"formula": "C20H19NO4S", "space_group": "P1", "property": "electric field gradients and quadrupole couplings", "method": {"name": "r²SCAN+rVV10", "program": "dft", "known_error": "In our tests on 74 crystals, 83 quadrupole couplings of various elements lay typically 10% from the measured ones, and within 25% four times in five, though small ones can be far off."}, "notes": ["The gradients are for atoms at rest. Vzz is the tensor's principal value of largest size. A coupling is the size of eQVzz/h, for the isotope's tabulated quadrupole moment Q (Stone, IAEA, INDC(NDS)-0833, 2021). A site's number counts its element's sites in the structure's order.", "Our tests had no ²H, and no ¹⁴N in a molecule. Where water or a CH₃, NH₃ or NH₄ group turns, a measured coupling is an average, and can be far smaller.", "The remaining notes are on the crystal's structure and ground state.", "In a crystal of molecules, the gap in r²SCAN+rVV10 was typically 35 to 45% narrower than by G₀W₀ in our tests."], "caution": "Some of these results are doubtful; see the notes after them.", "values": {"sites": {"C1": {"Vzz_1e21_V_per_m2": 2.15, "asymmetry": 0.58}, "C2": {"Vzz_1e21_V_per_m2": 2.69, "asymmetry": 0.52}, "C3": {"Vzz_1e21_V_per_m2": 3.07, "asymmetry": 0.06}, "C4": {"Vzz_1e21_V_per_m2": 1.18, "asymmetry": 0.47}, "C5": {"Vzz_1e21_V_per_m2": 3.1, "asymmetry": 0.07}, "C6": {"Vzz_1e21_V_per_m2": 2.95, "asymmetry": 0.11}, "C7": {"Vzz_1e21_V_per_m2": 2.98, "asymmetry": 0.16}, "C8": {"Vzz_1e21_V_per_m2": 3.34, "asymmetry": 0.12}, "C9": {"Vzz_1e21_V_per_m2": -2.49, "asymmetry": 0.71}, "C10": {"Vzz_1e21_V_per_m2": 3.57, "asymmetry": 0.89}, "C11": {"Vzz_1e21_V_per_m2": 3.69, "asymmetry": 0.03}, "C12": {"Vzz_1e21_V_per_m2": 2.32, "asymmetry": 0.47}, "C13": {"Vzz_1e21_V_per_m2": 4.89, "asymmetry": 0.12}, "C14": {"Vzz_1e21_V_per_m2": 3.17, "asymmetry": 0.04}, "C15": {"Vzz_1e21_V_per_m2": 4.83, "asymmetry": 0.26}, "C16": {"Vzz_1e21_V_per_m2": 3.44, "asymmetry": 0.08}, "C17": {"Vzz_1e21_V_per_m2": 3.41, "asymmetry": 0.39}, "C18": {"Vzz_1e21_V_per_m2": 2.04, "asymmetry": 0.21}, "C19": {"Vzz_1e21_V_per_m2": 3.07, "asymmetry": 0.08}, "C20": {"Vzz_1e21_V_per_m2": 3.13, "asymmetry": 0.07}, "H1": {"Vzz_1e21_V_per_m2": 2.84, "asymmetry": 0.05, "isotope": "2H", "quadrupole_coupling_size_MHz": 0.196, "highest_NQR_line_MHz": 0.15}, "H2": {"Vzz_1e21_V_per_m2": 2.93, "asymmetry": 0.03, "isotope": "2H", "quadrupole_coupling_size_MHz": 0.203, "highest_NQR_line_MHz": 0.154}, "H3": {"Vzz_1e21_V_per_m2": 2.68, "asymmetry": 0.05, "isotope": "2H", "quadrupole_coupling_size_MHz": 0.185, "highest_NQR_line_MHz": 0.141}, "H4": {"Vzz_1e21_V_per_m2": 2.88, "asymmetry": 0.04, "isotope": "2H", "quadrupole_coupling_size_MHz": 0.199, "highest_NQR_line_MHz": 0.151}, "H5": {"Vzz_1e21_V_per_m2": 2.62, "asymmetry": 0.02, "isotope": "2H", "quadrupole_coupling_size_MHz": 0.181, "highest_NQR_line_MHz": 0.137}, "H6": {"Vzz_1e21_V_per_m2": 2.83, "asymmetry": 0.07, "isotope": "2H", "quadrupole_coupling_size_MHz": 0.195, "highest_NQR_line_MHz": 0.15}, "H7": {"Vzz_1e21_V_per_m2": 2.95, "asymmetry": 0.05, "isotope": "2H", "quadrupole_coupling_size_MHz": 0.204, "highest_NQR_line_MHz": 0.155}, "H8": {"Vzz_1e21_V_per_m2": 2.82, "asymmetry": 0.05, "isotope": "2H", "quadrupole_coupling_size_MHz": 0.195, "highest_NQR_line_MHz": 0.149}, "H9": {"Vzz_1e21_V_per_m2": 2.71, "asymmetry": 0.08, "isotope": "2H", "quadrupole_coupling_size_MHz": 0.187, "highest_NQR_line_MHz": 0.144}, "H10": {"Vzz_1e21_V_per_m2": 2.7, "asymmetry": 0.05, "isotope": "2H", "quadrupole_coupling_size_MHz": 0.187, "highest_NQR_line_MHz": 0.142}, "H11": {"Vzz_1e21_V_per_m2": 2.87, "asymmetry": 0.05, "isotope": "2H", "quadrupole_coupling_size_MHz": 0.198, "highest_NQR_line_MHz": 0.151}, "H12": {"Vzz_1e21_V_per_m2": 2.72, "asymmetry": 0.04, "isotope": "2H", "quadrupole_coupling_size_MHz": 0.188, "highest_NQR_line_MHz": 0.143}, "H13": {"Vzz_1e21_V_per_m2": 2.75, "asymmetry": 0.06, "isotope": "2H", "quadrupole_coupling_size_MHz": 0.19, "highest_NQR_line_MHz": 0.145}, "H14": {"Vzz_1e21_V_per_m2": 2.67, "asymmetry": 0.08, "isotope": "2H", "quadrupole_coupling_size_MHz": 0.185, "highest_NQR_line_MHz": 0.142}, "H15": {"Vzz_1e21_V_per_m2": 2.81, "asymmetry": 0.05, "isotope": "2H", "quadrupole_coupling_size_MHz": 0.194, "highest_NQR_line_MHz": 0.148}, "H16": {"Vzz_1e21_V_per_m2": 2.86, "asymmetry": 0.04, "isotope": "2H", "quadrupole_coupling_size_MHz": 0.198, "highest_NQR_line_MHz": 0.15}, "H17": {"Vzz_1e21_V_per_m2": 2.66, "asymmetry": 0.05, "isotope": "2H", "quadrupole_coupling_size_MHz": 0.184, "highest_NQR_line_MHz": 0.14}, "H18": {"Vzz_1e21_V_per_m2": 2.61, "asymmetry": 0.05, "isotope": "2H", "quadrupole_coupling_size_MHz": 0.18, "highest_NQR_line_MHz": 0.137}, "H19": {"Vzz_1e21_V_per_m2": 2.62, "asymmetry": 0.06, "isotope": "2H", "quadrupole_coupling_size_MHz": 0.181, "highest_NQR_line_MHz": 0.139}, "O1": {"Vzz_1e21_V_per_m2": -13.5, "asymmetry": 0.33, "isotope": "17O", "quadrupole_coupling_size_MHz": 8.37, "highest_NQR_line_MHz": 2.46}, "O2": {"Vzz_1e21_V_per_m2": -17.8, "asymmetry": 0.27, "isotope": "17O", "quadrupole_coupling_size_MHz": 11.0, "highest_NQR_line_MHz": 3.26}, "O3": {"Vzz_1e21_V_per_m2": 15.7, "asymmetry": 0.64, "isotope": "17O", "quadrupole_coupling_size_MHz": 9.73, "highest_NQR_line_MHz": 2.73}, "O4": {"Vzz_1e21_V_per_m2": -16.4, "asymmetry": 0.09, "isotope": "17O", "quadrupole_coupling_size_MHz": 10.2, "highest_NQR_line_MHz": 3.05}, "N": {"Vzz_1e21_V_per_m2": -8.03, "asymmetry": 0.07, "Vzz_axis": "at 88° to its shortest bond (to C)", "isotope": "14N", "quadrupole_coupling_size_MHz": 3.97, "highest_NQR_line_MHz": 3.04}, "S": {"Vzz_1e21_V_per_m2": -28.1, "asymmetry": 0.55, "isotope": "33S", "quadrupole_coupling_size_MHz": 47.1, "highest_NQR_line_MHz": 24.7}}}, "structure": {"cell": {"a": 5.396, "b": 7.996, "c": 10.474, "alpha": 99.94, "beta": 104.63, "gamma": 93.65}, "sites": [["C", "1a", 0, 0, 0], ["C", "1a", -0.0016, 0.171, 0.9581], ["C", "1a", 0.0038, 0.4914, 0.8856], ["C", "1a", 0.0498, 0.0102, 0.1518], ["C", "1a", 0.1447, 0.5199, 0.3109], ["C", "1a", 0.1644, 0.2164, 0.8839], ["C", "1a", 0.1669, 0.3762, 0.848], ["C", "1a", 0.1796, 0.5796, 0.447], ["C", "1a", 0.2253, 0.0754, 0.4498], ["C", "1a", 0.3065, 0.1069, 0.2305], ["C", "1a", 0.3248, 0.5744, 0.2474], ["C", "1a", 0.396, 0.6929, 0.522], ["C", "1a", 0.4231, 0.7531, 0.6673], ["C", "1a", 0.5387, 0.6891, 0.3209], ["C", "1a", 0.5635, 0.2612, 0.5928], ["C", "1a", 0.5763, 0.7471, 0.4581], ["C", "1a", 0.5978, 0.2461, 0.451], ["C", "1a", 0.6744, 0.8517, 0.7527], ["C", "1a", 0.829, 0.2851, 0.9918], ["C", "1a", 0.8331, 0.4446, 0.9565], ["H", "1a", -0.0231, 0.4318, 0.2532], ["H", "1a", 0.0111, 0.6167, 0.86], ["H", "1a", 0.0441, 0.8814, 0.1744], ["H", "1a", 0.041, 0.5408, 0.4984], ["H", "1a", 0.1442, 0.9296, 0.9639], ["H", "1a", 0.295, 0.1273, 0.8571], ["H", "1a", 0.2985, 0.4123, 0.7921], ["H", "1a", 0.2976, 0.5266, 0.1409], ["H", "1a", 0.5118, 0.3861, 0.631], ["H", "1a", 0.6121, 0.3693, 0.4206], ["H", "1a", 0.679, 0.733, 0.2725], ["H", "1a", 0.6892, 0.9784, 0.7268], ["H", "1a", 0.693, 0.2483, 0.0452], ["H", "1a", 0.7306, 0.2325, 0.6655], ["H", "1a", 0.7461, 0.8345, 0.5134], ["H", "1a", 0.7043, 0.5341, 0.9846], ["H", "1a", 0.7617, 0.1789, 0.4376], ["H", "1a", 0.838, 0.7894, 0.7309], ["H", "1a", 0.8966, 0.0684, 0.1888], ["O", "1a", 0.0301, 0.9777, 0.4144], ["O", "1a", 0.2478, 0.7217, 0.7172], ["O", "1a", 0.3489, 0.1353, 0.5803], ["O", "1a", 0.4695, 0.1577, 0.1802], ["N", "1a", 0.3586, 0.1434, 0.3703], ["S", "1a", 0.6834, 0.8739, 0.928]], "relaxed_in": "r²SCAN+rVV10", "starting_structure": "a measured one from the Crystallography Open Database"}, "ground_state": {"method": "r²SCAN+rVV10", "program": "dft", "energy_above_hull_meV_per_atom": 190, "magnetic_order": "none"}, "notes_on_the_results": {"notes": ["By Löwdin's projections, N's p orbital along the axis of Vzz holds 1.57 electrons, and the two across it 1.19 each on average. These counts move charge from anions to cations, so they compare only between sites with like neighbours, and to about 0.03 electron. In our tests such counts followed large changes of a gradient, but not always those of about 10%.", "Where the asymmetry is near 1, Vzz's sign and axis say little."]}, "run_times": {"this_property": ["r²SCAN+rVV10 single point with electric field gradients (45 atoms, 84 k-points): 21 s on 16 vCPUs (AMD EPYC).", "r²SCAN+rVV10 single point (45 atoms, 84 k-points): 33 s on 16 vCPUs (AMD EPYC).", "Together these used 14 vCPU-minutes."]}}